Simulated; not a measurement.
{"film": "amorphous In–Zn oxide (In:Zn = 5:1)", "defect": "an oxygen vacancy", "method": "Plane-wave PAW DFT in VASP 6.6.1, with the potentials In_d, Ga_d_GW, Zn, O and H, at 450 eV, in a periodic amorphous cell of about 72 metal atoms, made self-consistent at the one k-point (¼, ¼, ¼). Each run begins with a rough one in PBEsol, which in a charged cell gives a BRMIX warning, as it starts from neutral atoms. Every run is a single point at a structure that r²SCAN relaxed in our DFT code, in a cell that a learned potential had quenched. A defect's structure is a minimum from a search about one site. It needn't be the lowest there, nor its charge the stable one. The cell has one defect for about 100 O, and a uniform background cancels any charge. Its O are matched to the perfect film's by the least movement, which also names any vacant site, and a distance from the defect is from the nearest of that site and its H. The O K edge is the absorption of X-rays by one O's 1s electron, in the dipole approximation, as the mean of three polarisations. The cell is made self-consistent, without spin, with a whole 1s electron or half of one taken from that O and from the cell, in the meta-GGA r²SCAN or LAK. With that density held, the empty levels are found at four special k-points. A line's energy is its level, plus the cost in total energy of the whole hole in the same functional, plus one constant for each method, which puts crystalline ZnO's highest peak at 537.6 eV, the median of seven published spectra, which span 1.1 eV. Lines are Gaussians, 1 eV wide at half height, and there are no vibrations or excitations of a second electron. Everything is for 528 to 548 eV. The edge is where the cross-section first reaches 0.25 Mb, the mean energy is weighted by it, and a peak is a maximum that stands out by 3% of the highest. An initial-state shift is the depth of r²SCAN's 1s level with no hole, less the mean in the perfect cell. For that, the levels of the half of the atoms that lie furthest from the defect are aligned with the perfect cell's. The O is the hydroxyl's, or at a vacancy the one within 4 Å whose level the vacancy changes most, up or down. It's compared with the O at the same site of the perfect film. A film's spectrum would be the mean over all its O. The initial-state shifts aren't corrected for the charged defect's periodic images or background. In, Ga and Zn count as bonded to O within 2.65, 2.35 and 2.5 Å, and to H within 2.45, 2.2 and 2.25, and H to O within 1.3.", "film's_making": "The film is modelled by 7 cubic, periodic and stoichiometric cells of 174 atoms, with no surface and no hydrogen of their own. A learned potential cooled each from a melt, at 30 K/ps from 1,900 to 700 K, at no pressure. Most compositions were cooled more slowly, but those like this one then tend to crystallise. 1 more of this film's cells was dropped for beginning to crystallise. r²SCAN relaxed the cells to zero pressure, though a cube keeps a shear stress of about 1 GPa, and aged them: it put a vacancy (neutral, and +2) or a proton at each O, or a hydride beside each metal atom, relaxed, undid that and relaxed again, and kept any form that was over 0.04 eV lower with no O–O or metal–metal bond. A wider search can still find lower ones. A sputtered or ALD film isn't made so, and its structure may differ.", "known_errors": "At three sites in r²SCAN with a whole hole, a 3×3×3 mesh in place of the four k-points changed the cross-section by 1% on average, and moved the edge and peaks by at most 0.1 eV, though a faint peak can come or go. No larger cell was tried, and no second code has repeated a spectrum.", "lab_check": "Six measured peaks of crystalline β-Ga₂O₃, In₂O₃ and Mg(OH)₂ were compared with our nearest ones. On the scale that we had fixed beforehand, from the highest peaks of ZnO and MgO, r²SCAN's with a whole hole were 1.0 eV off on average, or 30% of the peaks' spacing, which misses our bar of 15%. That matched different peaks of MgO, so after seeing the spectra we set the scale here on ZnO alone. On it the miss is 0.5 eV (15%) with a whole hole in either functional, which is no fresh test. Half a hole does as well on the oxides, but gives no separate first peak in the hydroxide. The heights weren't checked, and we found no measured spectrum of a film like these or of a defect.", "series": "O K edges: oxygen vacancies in amorphous In–Zn oxide (In:Zn = 5:1)", "cell": {"name": "cell 6, site 158", "atoms_with_no_defect": "In60 Zn12 O102", "side_Å": 13.24, "film's_density_g/cm³": 6.63}, "charge": "+2", "metals_about_the_vacant_site_in_the_perfect_film": "InZn2", "atoms_within_4_Å_of_the_defect_or_described_below,_by_their_numbers_in_this_cell,_xyz_in_Å": "the vacant site: 0.00 0.00 0.00; In 15: -0.19 1.50 1.57; Zn 62: -0.92 0.24 -2.08; Zn 61: 1.03 -2.16 0.68; O 129: 0.33 2.72 -0.02; O 131: 0.74 1.09 -2.47; O 130: 1.74 -2.02 -1.14; O 148: -1.81 -1.42 -1.92; O 114: -0.70 -2.66 1.21; O 125: -0.47 0.01 3.01; O 83: -2.14 1.68 -1.59; O 75: 1.97 1.63 1.89; In 54: 2.26 -0.41 -2.26; O 149: 3.18 0.61 -0.53; O 104: -2.31 1.89 1.74; O 166: 2.71 -1.71 1.49; In 30: 2.59 2.61 -0.10; In 56: -1.93 -3.16 -0.48; O 139: -3.74 -0.08 -0.08; In 49: 3.42 0.17 1.76; In 25: -0.89 3.49 -1.50", "O": "atom 129", "is": "the most changed O within 4 Å", "neighbours_(and_how_many_O_each_metal_has)": "In at 2.07 Å (5 O), In at 2.07 Å (6 O), In at 2.26 Å (6 O), In at 2.48 Å (6 O)", "from_the_defect_Å": 2.74, "in_the_perfect_film": "In at 2.08 Å (6 O), In at 2.09 Å (5 O), In at 2.12 Å (6 O), In at 2.53 Å (7 O)", "moved_from_there_Å": 0.6, "initial-state_shift_in_r²SCAN_eV": 0.33, "of_which_the_change_from_the_perfect_film_eV": 0.47, "absorption_in_the_perfect_film": {"cross-section_in_Mb_at_every_0.5_eV_from_528_eV": {"r²SCAN, whole hole": "0.00 0.00 0.00 0.00 0.01 0.04 0.12 0.27 0.49 0.73 0.85 0.92 0.80 0.56 0.45 0.47 0.57 0.66 0.67 0.72 0.80 0.79 0.73 0.71 0.68 0.60 0.52 0.51 0.52 0.45 0.38 0.36 0.36 0.35 0.33 0.32 0.30 0.29 0.29 0.29 0.29", "r²SCAN, half a hole": "0.00 0.00 0.00 0.01 0.04 0.09 0.18 0.33 0.54 0.72 0.90 0.99 0.83 0.62 0.53 0.57 0.65 0.67 0.70 0.83 0.93 0.91 0.87 0.85 0.85 0.78 0.71 0.68 0.63 0.55 0.48 0.47 0.45 0.42 0.39 0.36 0.34 0.33 0.33 0.32 0.32", "LAK, whole hole": "0.00 0.00 0.00 0.00 0.02 0.06 0.15 0.29 0.49 0.67 0.77 0.86 0.78 0.57 0.46 0.48 0.55 0.63 0.65 0.69 0.77 0.75 0.70 0.70 0.65 0.57 0.50 0.49 0.50 0.45 0.38 0.35 0.35 0.35 0.33 0.32 0.30 0.29 0.29 0.29 0.29"}, "peaks_in_eV_(and_Mb)": {"r²SCAN, whole hole": "533.5 (0.92), 538.2 (0.81)", "r²SCAN, half a hole": "533.4 (1.00), 538.1 (0.94)", "LAK, whole hole": "533.6 (0.87), 538.1 (0.77)"}, "edge_eV": {"r²SCAN, whole hole": 531.45, "r²SCAN, half a hole": 531.26, "LAK, whole hole": 531.37}, "mean_energy_eV": {"r²SCAN, whole hole": 538.44, "r²SCAN, half a hole": 538.58, "LAK, whole hole": 538.46}}, "absorption_with_the_defect": {"cross-section_in_Mb_at_every_0.5_eV_from_528_eV": {"r²SCAN, whole hole": "0.00 0.00 0.00 0.01 0.06 0.17 0.30 0.41 0.56 0.69 0.81 0.92 0.85 0.68 0.51 0.41 0.38 0.41 0.48 0.54 0.58 0.63 0.71 0.82 0.88 0.84 0.71 0.55 0.42 0.35 0.33 0.32 0.32 0.32 0.29 0.29 0.33 0.36 0.36 0.33 0.31", "r²SCAN, half a hole": "0.00 0.00 0.00 0.03 0.10 0.24 0.38 0.52 0.64 0.67 0.82 1.04 1.07 0.85 0.59 0.47 0.46 0.50 0.53 0.55 0.60 0.68 0.81 0.95 1.03 1.02 0.90 0.73 0.57 0.48 0.44 0.42 0.39 0.34 0.32 0.35 0.41 0.41 0.38 0.35 0.34", "LAK, whole hole": "0.00 0.00 0.00 0.02 0.11 0.23 0.30 0.37 0.51 0.64 0.78 0.89 0.83 0.66 0.51 0.41 0.39 0.41 0.47 0.53 0.54 0.57 0.66 0.77 0.84 0.80 0.68 0.54 0.43 0.36 0.34 0.33 0.32 0.32 0.30 0.29 0.33 0.36 0.35 0.32 0.30"}, "peaks_in_eV_(and_Mb)": {"r²SCAN, whole hole": "533.6 (0.92), 540.0 (0.88), 546.6 (0.37)", "r²SCAN, half a hole": "533.8 (1.09), 540.2 (1.04), 546.3 (0.42)", "LAK, whole hole": "533.6 (0.89), 540.1 (0.84), 546.6 (0.36)"}, "edge_eV": {"r²SCAN, whole hole": 530.79, "r²SCAN, half a hole": 530.53, "LAK, whole hole": 530.62}, "mean_energy_eV": {"r²SCAN, whole hole": 538.35, "r²SCAN, half a hole": 538.39, "LAK, whole hole": 538.35}}, "change_from_the_perfect_film_eV": {"edge": {"r²SCAN, whole hole": -0.66, "r²SCAN, half a hole": -0.74, "LAK, whole hole": -0.75}, "mean energy": {"r²SCAN, whole hole": -0.09, "r²SCAN, half a hole": -0.19, "LAK, whole hole": -0.11}}, "run_times": ["r²SCAN ground state, with core levels and field gradients, in VASP, 2 runs (173 to 174 atoms): 397 to 717 s each on 16 vCPUs (AMD EPYC).", "r²SCAN single point with a core hole, and its absorption at that density, in VASP, 2 runs (173 to 174 atoms): 2,025 to 2,084 s each on 16 vCPUs (AMD EPYC).", "r²SCAN single point with half a core hole, and its absorption at that density, in VASP, 2 runs (173 to 174 atoms): 1,986 to 2,329 s each on 16 vCPUs (Intel Xeon).", "LAK single point with a core hole, and its absorption at that density, in VASP, 2 runs (173 to 174 atoms): 1,683 to 1,996 s each on 16 vCPUs (AMD EPYC, Intel Xeon).", "LAK ground state, with core levels and field gradients, in VASP, 2 runs (173 to 174 atoms): 874 to 1,330 s each on 16 vCPUs (AMD EPYC, Intel Xeon)."]}